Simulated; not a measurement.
{"formula": "La2Ni4GaSi", "space_group": "P-3m1", "property": "orbital make-up of the electronic states", "method": {"name": "r²SCAN, with Löwdin's projections of the states", "program": "our DFT code", "known_error": "In our tests on 61 crystals, our DFT code and VASP agreed within 0.05 eV on a centre and 1 point on a share nine times in ten, but another choice of orbitals often changes a share by 10 to 60% of itself, and typically moves a centre by 0.1 eV, or by 0.3 for an early metal's d and 0.7 for a metal's p."}, "notes": ["Our DFT code projects the states on free atoms' orbitals, made orthogonal by Löwdin's method, and our own script averages over energy, so counts and shares are approximate.", "A shell's centre is the mean energy of the middle 80% of its filled states, over all its element's atoms, and its marks are the means around their 10% and 90% points. Its count includes its share of the bonds, so a formally empty shell has one too.", "Energies are from the Fermi level, and states are counted down to −12 eV, or −17 for La 5d, Ga 4s, Ga 4p and Si 3p. A shell may have gaps between its marks, so its centre is a mean and needn't be a level. Weight in a distant band can pull a mark far out, and the centre too.", "Densities of states are of both spins, and are converged to about 5%, except beside narrow peaks and in dips. Those at the Fermi level are averaged over about 0.1 eV, so beside a steep edge they take in its tail.", "The rest of the states lies in shells that aren't named, such as most elements' outer s, or in no orbital, as between the atoms. Most metals' empty p shells aren't projected on, so their neighbours' counts and shares take in part of that weight.", "The d shell of La is wide enough to take in part of the neighbours' states, so its weight in the filled states and at the Fermi level can be too high.", "The f shell of La is empty in the free atom, so its count is mixed in from other states, and its weight in the filled states and at the Fermi level depends much on the projection."], "structure": {"cell": {"a": 4.088, "c": 9.875}, "sites": [["La", "2d", "1/3", "2/3", 0.2498], ["Ni", "2d", "1/3", "2/3", 0.5408], ["Ni", "2d", "1/3", "2/3", 0.9552], ["Ga", "1a", 0, 0, 0], ["Si", "1b", 0, 0, 0.5]], "relaxed_in": "r²SCAN", "starting_structure": "a calculated one from the Open Quantum Materials Database"}, "values": {"filled_shells": {"La 5d": {"electrons_per_atom": 2.2, "centre_eV": -2.45, "lower_mark_eV": -6.4, "upper_mark_eV": -0.4}, "La 4f": {"electrons_per_atom": 0.2, "centre_eV": -1.75, "lower_mark_eV": -4.0, "upper_mark_eV": -0.3}, "Ni 3d": {"electrons_per_atom": 8.9, "centre_eV": -2.0, "lower_mark_eV": -3.4, "upper_mark_eV": -1.0}, "Ga 4s": {"electrons_per_atom": 1.2, "centre_eV": -7.25, "lower_mark_eV": -8.4, "upper_mark_eV": -3.4}, "Ga 4p": {"electrons_per_atom": 2.5, "centre_eV": -2.91, "lower_mark_eV": -5.0, "upper_mark_eV": -0.5}, "Si 3p": {"electrons_per_atom": 3.1, "centre_eV": -3.42, "lower_mark_eV": -5.5, "upper_mark_eV": -0.7}}, "states_at_the_fermi_level_per_eV_per_atom": 0.72, "mean_states_per_eV_per_atom_in_ranges_from_the_fermi_level": {"−1.5 to 0 eV": 1.28, "−0.3 to 0 eV": 0.7, "0 to 0.3 eV": 0.73, "0 to 1.5 eV": 0.71}, "shares_at_the_fermi_level_percent": {"Ni 3d": 39, "La 5d": 26, "Ga 4p": 11, "Si 3p": 8, "La 4f": 3, "Ga 4s": 1, "the rest": 12}, "states_at_the_fermi_level_per_eV_per_atom_of_its_element": {"La 5d": 0.76, "La 4f": 0.084, "Ni 3d": 0.56, "Ga 4s": 0.031, "Ga 4p": 0.65, "Si 3p": 0.48}}, "ground_state": {"method": "r²SCAN", "program": "our DFT code", "energy_above_hull_meV_per_atom": 23, "magnetic_order": "none"}, "notes_on_the_results": {"notes": ["Within 1.5 eV of the Fermi level the density of states, per eV and atom and averaged over about 0.1 eV, is highest (3.12) at −1.25 eV. It stays above half of that from −1.58 to −1.02 eV, which reaches beyond those 1.5 eV. Within 1.5 eV of the Fermi level it is lowest (0.32) at +1.05 eV."]}, "run_times": {"this_property": ["Our DFT code, r²SCAN single point with density of states (8 atoms, 400 k-points, 2,527-point k-mesh for the density of states): 17 s on 16 vCPUs (AMD EPYC)."]}}